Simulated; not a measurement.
{"formula": "Ag2Ga2TeS3", "space_group": "C2", "property": "infrared spectrum", "method": {"name": "r²SCAN, from the harmonic vibrations at Γ and the Born charges", "program": "dft", "known_error": "In our tests of r²SCAN on 200 measured infrared and Raman lines of 41 crystals, half of the frequencies were within 1.6% and nine in ten within 7%, soft ones worst, but no intensity was compared with a measurement."}, "notes": ["By symmetry, the optical modes are 10A + 11B, seen in both Raman and infrared spectra.", "Only a few kinds of bond are examined in naming a mode's motion, so it may also stretch others.", "The lines are at their harmonic, transverse frequencies. Stability away from Γ wasn't calculated. Intensities are areas, averaged over directions and for a mole of the formula as it's written. A relative one has the largest as 100. Brackets give the direction of the field that is absorbed. Only the main shares of the kinetic energy are given.", "The values leave out spin–orbit coupling.", "The remaining notes are on the crystal's structure and ground state.", "r²SCAN puts Cu's and Ag's filled d levels too high, so such a compound's gap is typically 0.6 to 1.1 eV too narrow, and can close."], "values": {"infrared_active_lines": 21, "strongest_line_cm-1": 304, "its_intensity_km_per_mol": 455, "total_intensity_km_per_mol": 2142, "highest_polar_longitudinal_frequency_cm-1": 371, "lines": [{"frequency_cm-1": 24, "symmetry": "B (⊥ b)", "relative_intensity": 0, "raman_active": true, "kinetic_energy": "Ag 74%"}, {"frequency_cm-1": 38, "symmetry": "A (∥ b)", "relative_intensity": 0, "raman_active": true, "kinetic_energy": "Ag 77%"}, {"frequency_cm-1": 56, "symmetry": "A (∥ b)", "relative_intensity": 0, "raman_active": true, "kinetic_energy": "Ag 89%"}, {"frequency_cm-1": 61, "symmetry": "B (⊥ b)", "relative_intensity": 0, "raman_active": true, "kinetic_energy": "Ag 53%, Ga 30%"}, {"frequency_cm-1": 85, "symmetry": "B (⊥ b)", "relative_intensity": 0, "raman_active": true, "kinetic_energy": "Ag 39%, Ga 36%, Te 18%"}, {"frequency_cm-1": 89, "symmetry": "A (∥ b)", "relative_intensity": 2, "raman_active": true, "kinetic_energy": "Ag 50%, Ga 38%"}, {"frequency_cm-1": 124, "symmetry": "A (∥ b)", "relative_intensity": 3, "raman_active": true, "kinetic_energy": "Ga 36%, Te 35%, Ag 25%"}, {"frequency_cm-1": 131, "symmetry": "B (⊥ b)", "relative_intensity": 8, "raman_active": true, "kinetic_energy": "Te 65%, Ag 29%"}, {"frequency_cm-1": 148, "symmetry": "B (⊥ b)", "relative_intensity": 4, "raman_active": true, "kinetic_energy": "Ga 56%, Ag 21%, S 20%"}, {"frequency_cm-1": 173, "symmetry": "A (∥ b)", "relative_intensity": 0, "raman_active": true, "kinetic_energy": "Ga 62%, S 20%"}, {"frequency_cm-1": 201, "symmetry": "A (∥ b)", "relative_intensity": 16, "raman_active": true, "kinetic_energy": "S 79%"}, {"frequency_cm-1": 202, "symmetry": "B (⊥ b)", "relative_intensity": 60, "raman_active": true, "kinetic_energy": "S 41%, Ga 37%, Te 19%"}, {"frequency_cm-1": 207, "symmetry": "A (∥ b)", "relative_intensity": 9, "raman_active": true, "kinetic_energy": "Ga 63%, Te 19%, S 17%"}, {"frequency_cm-1": 211, "symmetry": "B (⊥ b)", "relative_intensity": 9, "raman_active": true, "kinetic_energy": "S 49%, Te 28%, Ga 20%"}, {"frequency_cm-1": 232, "symmetry": "B (⊥ b)", "relative_intensity": 13, "raman_active": true, "kinetic_energy": "S 95%"}, {"frequency_cm-1": 285, "symmetry": "A (∥ b)", "relative_intensity": 27, "raman_active": true, "kinetic_energy": "S 83%, Ga 17%"}, {"frequency_cm-1": 304, "symmetry": "B (⊥ b)", "relative_intensity": 100, "raman_active": true, "kinetic_energy": "S 64%, Ga 35%", "motion": "stretches Ga–S"}, {"frequency_cm-1": 313, "symmetry": "A (∥ b)", "relative_intensity": 52, "raman_active": true, "kinetic_energy": "S 72%, Ga 27%", "motion": "stretches Ga–S"}, {"frequency_cm-1": 337, "symmetry": "A (∥ b)", "relative_intensity": 52, "raman_active": true, "kinetic_energy": "S 82%, Ga 18%", "motion": "stretches Ga–S"}, {"frequency_cm-1": 338, "symmetry": "B (⊥ b)", "relative_intensity": 48, "raman_active": true, "kinetic_energy": "S 91%", "motion": "stretches Ga–S"}, {"frequency_cm-1": 343, "symmetry": "B (⊥ b)", "relative_intensity": 66, "raman_active": true, "kinetic_energy": "S 83%, Ga 16%", "motion": "stretches Ga–S"}]}, "structure": {"cell": {"a": 12.124, "b": 5.797, "c": 6.044, "beta": 117.53}, "sites": [["Ag", "4c", 0.143, 0, 0.8735], ["Ga", "4c", 0.1292, 0.4557, 0.3928], ["Te", "2a", 0, 0.703, 0], ["S", "2b", 0, 0.2462, 0.5], ["S", "4c", 0.2492, 0.7123, 0.7033]], "relaxed_in": "r²SCAN", "starting_structure": "a calculated one, made by putting other elements into a structure from the Materials Project or the Crystallography Open Database and relaxing it with the learned potential PET-OMat"}, "ground_state": {"method": "r²SCAN", "program": "dft", "energy_above_hull_meV_per_atom": 25, "magnetic_order": "none"}, "notes_on_the_results": {"notes": ["The Born charges, as means over directions and each element's atoms, are 1.12 for Ag, 2.76 for Ga, −1.33 for Te and −2.14 for S. A line's dipole needn't follow from the mean Born charges, since their principal values run from −2.00 to −0.89 for Te and from −3.05 to −1.39 for S."]}, "run_times": {"this_property": ["r²SCAN DFPT Γ-point phonons, permittivity and Born charges with their ground state (8 atoms, 120 k-points, 8×8×8 k-mesh for the density and further k-points of its own for the field's response): 99 s on 16 vCPUs (AMD EPYC)."]}}